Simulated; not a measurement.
{"material": "amorphous Sn₄₁Zn₃₉Ga₂₀ oxide", "nominal_atomic_percent": {"Ga": 7.97, "O": 60.16, "Sn": 16.33, "Zn": 15.54}, "how_its_cells_were_made": "The learned potential PET-MAD-S 1.6 cooled 6 melts of about 100 atoms (starting temperature 3300 to 3800 K) at 72 to 83 K/ps, with its pressure corrected to DFT's, to 45% of their starting temperature, and then to 300 K in a few ps. VASP, in r²SCAN+rVV10 without spin, then relaxed each glass's atoms and volume at 0 K. Springs kept the hot anions from pairing. So fast a quench leaves more disorder than a real glass has, and the composition may really crystallise or unmix.", "cell": "Number 2 of 5. One cell's values scatter about the glass's.", "atoms_in_the_cell": {"Ga": 8, "O": 60, "Sn": 16, "Zn": 16}, "structure": {"method": "A learned potential's quench, last relaxed in r²SCAN+rVV10 by our DFT code.", "cubic_cell_side_angstrom": 10.77, "positions_angstrom": {"Ga": [[6.97, 9.55, 8.66], [0.79, 6.2, 0.96], [1.63, 3.17, 0.57], [2.94, 7.62, 8.47], [5.84, 3.7, 2.89], [4.58, 9.92, 10.25], [1.58, 1.25, 3.37], [10.59, 8.76, 6.22]], "O": [[10.47, 1.66, 6.96], [9.7, 7.98, 7.57], [2.24, 2.32, 2.09], [1.63, 5.36, 4.19], [1.35, 9.75, 6.17], [10.48, 5.3, 5.87], [7.58, 6.16, 8.21], [7.51, 2.3, 2.48], [3.52, 7.43, 4.47], [3.94, 9.86, 5.38], [5.58, 5.32, 9.68], [7.17, 5.02, 2.91], [1.89, 7.34, 2.05], [0.66, 1.69, 10.62], [2.36, 1.22, 8.14], [4.67, 6.05, 1.52], [6.18, 0.55, 5.86], [6.38, 2.5, 9.45], [3.55, 4.74, 6.72], [2.85, 6.19, 9.65], [2.94, 9.21, 9.34], [0.22, 6.92, 10.08], [9.95, 4.26, 2.98], [5.8, 8.43, 9.8], [6.32, 0.04, 0.81], [5.28, 3.09, 1.22], [1.15, 4.14, 7.63], [7.99, 4.02, 0.16], [2.33, 4.9, 1.37], [2.41, 1.54, 4.96], [8.84, 1.4, 10.47], [10.03, 6.54, 2.0], [0.32, 4.44, 0.02], [4.38, 2.23, 6.8], [0.5, 7.81, 4.68], [1.57, 7.1, 7.33], [6.87, 8.66, 6.89], [5.72, 2.82, 4.53], [0.73, 9.66, 0.2], [0.1, 10.29, 8.56], [8.66, 6.89, 4.67], [9.09, 3.66, 8.49], [10.49, 1.31, 3.42], [9.4, 9.82, 5.29], [3.37, 0.47, 0.09], [6.49, 3.68, 7.18], [5.45, 10.69, 8.74], [6.05, 6.31, 5.38], [4.41, 7.47, 7.39], [6.14, 8.68, 3.98], [8.39, 9.14, 9.87], [9.17, 10.15, 1.92], [4.5, 0.69, 3.11], [7.82, 0.36, 7.84], [8.58, 3.11, 5.45], [1.61, 10.12, 3.07], [4.26, 8.99, 1.21], [4.42, 4.73, 3.8], [3.02, 3.36, 10.03], [7.26, 7.58, 1.69]], "Sn": [[7.23, 4.36, 8.99], [10.4, 6.06, 3.94], [1.77, 0.17, 9.65], [4.45, 1.15, 5.03], [3.99, 4.91, 0.0], [5.16, 8.25, 5.73], [1.79, 5.51, 6.2], [7.04, 1.94, 0.52], [2.25, 8.98, 4.59], [10.25, 8.62, 9.44], [7.01, 6.89, 3.56], [3.16, 6.01, 2.94], [9.05, 2.66, 3.64], [5.24, 4.38, 5.74], [10.02, 3.54, 6.77], [6.09, 1.55, 7.67]], "Zn": [[5.41, 9.91, 2.52], [7.78, 9.33, 0.96], [2.28, 9.11, 1.33], [9.5, 0.94, 8.51], [8.66, 5.17, 1.55], [8.21, 7.01, 6.63], [10.23, 0.43, 0.81], [5.56, 7.53, 0.74], [9.76, 3.14, 10.28], [9.96, 10.06, 3.55], [1.05, 5.41, 9.12], [5.84, 6.91, 8.54], [1.4, 0.87, 6.54], [7.77, 10.32, 5.96], [2.95, 3.03, 8.03], [3.97, 1.61, 1.48]]}}, "density": {"method": "The volume that VASP's r²SCAN+rVV10 gave after the learned potential's quench.", "known_error": "It was 4% from the measured density (root mean square) in 45 oxide glasses and dense films.", "g_per_cm3": 5.93}, "thermal_conductivity": {"method": "Calculated by the harmonic theory of Allen and Feldman, in r²SCAN+rVV10 without spin, by our plane-wave PAW DFT code. That relaxed the cell's atoms again at its volume, to 0.003 eV/Å, and found its force constants by perturbation theory, at 500 eV and Γ. They were interpolated to 4×4×4 wavevectors, with the long-ranged forces of the Born charges. A mode's diffusivity sums its couplings to the others by the heat flux, and we gave that sum's delta function a Gaussian's standard deviation of 1 meV, which is four spacings of the lower half of the modes. The modes have Bose–Einstein statistics, and the structure is frozen at every temperature. Anharmonicity, the long free paths of sound waves, any electrons' heat and a film's interfaces are left out.", "known_error": "It usually reads low, and it failed its check on films. For about 55 bulk oxide glasses at room temperature, it gave a median 0.8 of the measured value, and 0.65 to 1.1 for eight in ten. About a quarter of those were measured as diffusivities, which we multiplied by our own heat capacities. For 19 oxide and nitride films the median was 0.8 too, but that range was 0.5 to 1.6, and it predicted the changes between one laboratory's films no better than assuming none. In–Zn and In–Ga–Zn oxides read 0.45 to 0.75, and no oxide of Hf or Zr could be checked. Other temperatures are nearly unchecked, and the cold values can be much lower still, as Si₃N₄'s was at 100 K.", "at_300_k_w_per_m_k": 0.781, "along_x_y_and_z_at_300_k_w_per_m_k": [0.798, 0.764, 0.782], "by_temperature_w_per_m_k": {"100 K": 0.45, "150 K": 0.586, "200 K": 0.676, "250 K": 0.738, "300 K": 0.781, "400 K": 0.834, "500 K": 0.863, "600 K": 0.88}}, "dielectric_response": {"method": "Perturbation theory in r²SCAN+rVV10 by our DFT code, on a shifted 2×2×2 mesh, with the ions' part from the harmonic modes at Γ. One soft mode can dominate that part in a cell.", "known_error": "These weren't themselves checked against measurements. In 356 oxide cells both constants were a median 2% above those of a method in VASP, whose static constant erred by about 25% against measured oxides. That one was 1.6 to 1.8 times too high for five of nine films with much La or Zr, and only 0.4 to 0.6 of the four highest measured constants, those of Nb₂O₅, SrTa₂O₆, LaLuO₃ and a bismuth borate.", "electronic_dielectric_constant": 4.08, "static_dielectric_constant": 16.7, "mean_born_charges_e": {"Ga": 3.02, "O": -2.03, "Sn": 3.95, "Zn": 2.15}}, "notes_on_the_results": {"remarks": ["One melt gave no relaxation. The relaxation stalled."]}, "run_times": ["r²SCAN+rVV10 relaxation, perturbation theory with a field and Allen–Feldman sums in our DFT code (100 atoms): 670 s on 16 vCPUs (AMD EPYC)."]}